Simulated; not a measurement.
{"material": "amorphous SiO₂/largely crystalline HfO₂ with an oxide layer of 75% Ca and 25% Ra", "family": "dipole layers between amorphous silica and largely crystalline hafnia", "design": {"dopant": "Ca", "codopant": "Ra", "share": 25}, "added_cations_1e14_per_cm2": {"Ca": 5.44, "Ra": 1.81}, "method": "Learned potentials made this structure. NEP89 quenched the two films, and PET-MAD relaxed them, and then, with every mass set to 25 u, melted the middle of the stack at 5000 K, held it at 3200 K for 4.5 ps, cooled it to 1400 K in 9 ps and then to 100 K, and relaxed it. r²SCAN at 500 eV (PAW, Γ point, dipole correction) then relaxed it for up to 12 steps, towards 0.12 eV/Å. Atoms tagged 0 stayed where the potentials put them, and those tagged 2 moved as one body. The undoped stacks' and crystalline oxides' values were calculated beforehand in the DFT code, with the same PAW files. A threshold shift is the vacuum step of a blank, which is the same stack with a layer of HfO₂, less this stack's.", "check_against_measurements": "This method missed its check: for six elements, differences between mean shifts were 0.32 V off, where 0.25 was allowed and predicting no change gives 0.44. That supports a large change's direction, and not its size. The other quantities are unchecked. No measured shift was compared for Ca. No measured shift was compared for Ra.", "limits": "There is no silicon channel, gate metal or fixed charge, and the layer was put at the interface by hand. The potentials have no explicit long-range electrostatics. PET-MAD's energies favour large dipoles more than r²SCAN's do, so it probably exaggerates differences between layers. The slab's free faces can set its gap. The melt's height is fixed by an assumed volume for each oxide, which the added thickness mostly repeats.", "note": "This is one small glass. Its step scatters from glass to glass by 0.6 to 1.2 V, depending on the layer, so only the mean of many is a prediction. A state's shares are as the DFT code divides it among the atoms, and another division would give other shares.", "zero_of_the_shifts": "The blank only adds HfO₂ to HfO₂, which should shift nothing, yet its vacuum step lies 0.26 ± 0.05 V from that of the stack with no layer, for an unknown cause. So the zero of these shifts is unsure by about that much, and those from the blank were mostly more negative than the measured ones.", "threshold_shift_of_all_cells_V": {"mean": -1.107, "standard_error": 0.083, "cells": 127, "mean_from_the_stack_with_no_layer": -0.846}, "r2SCAN": {"vacuum_step_hafnia_less_silica_eV": 0.415, "slab_gap_eV": 3.394, "highest_filled_state_shares": {"O": 0.94, "Si": 0.0, "Hf": 0.05, "Ca": 0.0, "Ra": 0.01}, "lowest_empty_state_shares": {"O": 0.63, "Si": 0.15, "Hf": 0.02, "Ca": 0.14, "Ra": 0.07}, "threshold_shift_V": -2.038, "largest_force_left_eV_per_angstrom": 0.201, "dopants": {"Ca": {"effective_coordination_number": 4.77, "oxygen_bond_angstrom": 2.353, "share_of_its_oxygens_on_Si": 0.46, "share_of_its_oxygens_on_Hf": 0.69}, "Ra": {"effective_coordination_number": 4.11, "oxygen_bond_angstrom": 2.669, "share_of_its_oxygens_on_Si": 0.22, "share_of_its_oxygens_on_Hf": 0.78}}, "Si_O_Si_bridges": 43, "oxygens_on_one_Si": 10, "O_O_bonds": 0}, "structure_from_the_learned_potentials": {"cell_angstrom": [10.5, 10.5, 29.0], "elements": "O Si O Si O O O Si Si Si Si O O O O O O O Si O O O O O O O O Si Si O O O Si Si Si Si O O O O O Si O Si Si O O Si O O O Si Si Si O O Si O O O O O O O O O O Si Si O O Si O O O O Hf O Hf O Hf O O O O O O O Hf O O O O Hf O Hf Hf Hf Hf Hf O O O O O O O O Hf Hf O O O O O O O O Hf Hf O O Hf O Hf O O Hf O Hf O Hf O O Hf O Hf O Hf Hf O Hf O O O Ca Ra O O Ca O Ca Ca O O O Ca O Ra Ca", "tags": "1110001101110111100011001101110100101100111100011110000000010000010000011221121111111212211212212211222212111121112221121222222221121121221211221111111111111111", "positions_angstrom": [[9.328, 4.367, 12.3], [10.411, 3.319, 12.948], [6.1, 2.424, 9.996], [8.991, 2.382, 6.401], [5.299, 9.043, 7.3], [9.316, 6.219, 5.315], [0.103, 3.358, 14.52], [6.052, 3.318, 14.969], [4.609, 7.704, 7.883], [2.668, 4.296, 11.486], [4.758, 2.217, 11.024], [1.692, 10.372, 10.217], [9.418, 9.768, 7.662], [10.117, 10.039, 11.834], [6.91, 5.563, 9.656], [5.692, 9.041, 13.295], [4.317, 5.231, 9.528], [3.86, 3.095, 8.188], [1.38, 1.75, 6.76], [6.755, 5.609, 5.307], [3.281, 1.916, 10.417], [5.013, 7.672, 9.465], [10.026, 8.776, 5.314], [5.055, 3.831, 6.048], [4.202, 3.644, 11.768], [8.474, 1.177, 10.237], [8.08, 2.36, 7.754], [1.795, 6.973, 12.645], [9.47, 5.869, 11.638], [0.333, 6.423, 12.267], [10.437, 7.407, 7.512], [6.683, 2.541, 13.648], [5.292, 5.45, 5.981], [2.692, 6.386, 6.332], [2.64, 0.866, 9.413], [8.342, 5.941, 8.94], [5.544, 6.423, 11.665], [9.525, 5.611, 9.999], [0.071, 2.704, 6.673], [8.96, 0.892, 5.696], [2.099, 4.259, 9.957], [8.948, 0.734, 11.771], [1.489, 3.547, 12.364], [0.756, 9.323, 10.94], [9.948, 10.167, 6.164], [8.339, 5.241, 7.5], [8.464, 3.611, 5.482], [7.353, 1.64, 9.119], [5.028, 1.026, 12.019], [7.723, 0.11, 12.586], [4.636, 2.594, 15.267], [4.161, 2.634, 6.666], [5.199, 0.071, 7.815], [8.218, 5.172, 5.881], [0.951, 0.298, 6.161], [2.693, 2.35, 5.994], [10.4, 7.28, 5.882], [2.547, 5.174, 7.425], [3.906, 0.121, 8.793], [10.424, 8.458, 9.877], [8.208, 7.57, 8.781], [5.4, 6.366, 7.348], [3.919, 6.022, 5.297], [6.625, 0.3, 8.522], [1.715, 1.569, 8.323], [9.818, 1.909, 12.442], [4.995, 1.237, 6.689], [9.597, 8.398, 8.512], [3.162, 4.442, 8.753], [3.12, 7.67, 7.226], [1.366, 6.71, 5.48], [5.455, 6.203, 10.108], [8.161, 2.799, 19.78], [1.862, 9.743, 23.698], [1.862, 6.245, 23.703], [2.219, 9.767, 16.314], [4.226, 4.522, 19.61], [1.86, 2.742, 23.699], [5.914, 0.455, 13.7], [1.754, 8.47, 11.906], [4.229, 1.13, 19.596], [5.43, 4.543, 18.018], [2.332, 2.577, 16.589], [2.494, 8.512, 18.856], [8.131, 6.242, 19.922], [4.267, 4.495, 21.689], [0.174, 4.067, 17.866], [9.516, 4.501, 21.688], [3.012, 7.994, 23.274], [8.133, 9.741, 19.68], [5.495, 6.229, 20.084], [9.52, 7.993, 21.689], [2.684, 0.72, 18.411], [3.009, 0.993, 23.271], [6.787, 0.996, 21.886], [3.658, 0.895, 16.26], [0.426, 9.743, 22.169], [5.677, 6.245, 22.173], [4.163, 7.838, 19.503], [6.766, 2.826, 18.229], [9.513, 1.0, 21.686], [1.542, 4.495, 21.884], [9.553, 9.747, 23.637], [9.551, 2.748, 23.639], [7.845, 7.768, 17.868], [9.554, 6.245, 23.645], [0.128, 6.224, 19.91], [10.398, 8.275, 17.793], [1.185, 9.755, 18.117], [9.414, 4.526, 19.566], [6.791, 4.496, 21.883], [5.213, 7.616, 17.815], [0.194, 2.722, 20.076], [5.358, 10.386, 15.599], [4.263, 0.994, 21.689], [7.114, 6.244, 23.702], [4.304, 9.746, 23.647], [5.514, 2.728, 20.041], [9.163, 0.973, 19.54], [8.258, 0.995, 23.271], [5.081, 9.756, 19.877], [4.304, 6.242, 23.642], [8.263, 7.994, 23.273], [1.546, 7.994, 21.883], [3.009, 4.492, 23.273], [7.11, 2.747, 23.7], [6.794, 7.993, 21.885], [5.673, 2.746, 22.173], [7.112, 9.744, 23.699], [9.213, 8.01, 19.476], [0.196, 9.821, 19.993], [5.674, 9.744, 22.174], [2.983, 2.942, 19.593], [5.186, 1.369, 17.857], [0.424, 2.745, 22.17], [7.957, 1.208, 17.848], [8.261, 4.495, 23.272], [1.538, 0.994, 21.882], [1.431, 2.533, 18.381], [0.426, 6.246, 22.173], [8.056, 4.587, 17.968], [6.806, 6.186, 18.428], [4.268, 8.0, 21.692], [4.3, 2.744, 23.641], [7.095, 3.034, 16.164], [9.329, 2.799, 16.366], [1.411, 6.316, 17.324], [2.799, 5.813, 12.076], [8.209, 6.689, 12.106], [6.873, 8.408, 11.638], [3.062, 6.015, 19.204], [6.645, 9.78, 17.892], [6.794, 4.717, 12.522], [2.946, 0.873, 14.336], [0.058, 1.073, 17.92], [5.886, 4.893, 14.557], [2.575, 3.042, 14.458], [2.158, 7.334, 14.154], [4.89, 7.366, 15.007], [1.666, 9.694, 14.208]]}, "structure_after_r2SCAN": {"cell_angstrom": [10.5, 10.5, 29.0], "elements": "O Si O Si O O O Si Si Si Si O O O O O O O Si O O O O O O O O Si Si O O O Si Si Si Si O O O O O Si O Si Si O O Si O O O Si Si Si O O Si O O O O O O O O O O Si Si O O Si O O O O Hf O Hf O Hf O O O O O O O Hf O O O O Hf O Hf Hf Hf Hf Hf O O O O O O O O Hf Hf O O O O O O O O Hf Hf O O Hf O Hf O O Hf O Hf O Hf O O Hf O Hf O Hf Hf O Hf O O O Ca Ra O O Ca O Ca Ca O O O Ca O Ra Ca", "tags": "1110001101110111100011001101110100101100111100011110000000010000010000011221121111111212211212212211222212111121112221121222222221121121221211221111111111111111", "positions_angstrom": [[9.438, 4.376, 12.31], [10.494, 3.273, 12.932], [6.095, 2.538, 9.834], [8.991, 2.382, 6.401], [5.299, 9.043, 7.3], [9.316, 6.219, 5.315], [0.319, 3.333, 14.478], [6.374, 3.513, 15.105], [4.609, 7.704, 7.883], [2.68, 4.262, 11.444], [4.822, 2.247, 10.93], [1.711, 10.39, 10.251], [9.418, 9.768, 7.662], [10.046, 10.024, 11.709], [6.898, 5.571, 9.633], [5.285, 9.185, 13.361], [4.313, 5.241, 9.515], [3.86, 3.095, 8.188], [1.38, 1.75, 6.76], [6.755, 5.609, 5.307], [3.305, 1.921, 10.416], [4.983, 7.671, 9.462], [10.026, 8.776, 5.314], [5.055, 3.831, 6.048], [4.241, 3.65, 11.715], [8.417, 1.226, 10.265], [8.08, 2.36, 7.754], [1.842, 6.979, 12.655], [9.498, 5.895, 11.667], [0.334, 6.506, 12.317], [10.437, 7.407, 7.512], [6.644, 2.643, 13.71], [5.292, 5.45, 5.981], [2.692, 6.386, 6.332], [2.643, 0.872, 9.426], [8.342, 5.941, 8.94], [5.537, 6.435, 11.665], [9.522, 5.621, 10.01], [0.071, 2.704, 6.673], [8.96, 0.892, 5.696], [2.085, 4.229, 9.92], [8.915, 0.721, 11.785], [1.56, 3.441, 12.308], [0.761, 9.319, 10.944], [9.948, 10.167, 6.164], [8.339, 5.241, 7.5], [8.464, 3.611, 5.482], [7.337, 1.659, 9.11], [5.29, 1.034, 11.784], [7.711, 0.066, 12.613], [4.922, 3.045, 15.639], [4.161, 2.634, 6.666], [5.199, 0.071, 7.815], [8.218, 5.172, 5.881], [0.951, 0.298, 6.161], [2.693, 2.35, 5.994], [10.4, 7.28, 5.882], [2.547, 5.174, 7.425], [3.906, 0.121, 8.793], [10.518, 8.438, 9.816], [8.208, 7.57, 8.781], [5.4, 6.366, 7.348], [3.919, 6.022, 5.297], [6.625, 0.3, 8.522], [1.715, 1.569, 8.323], [9.796, 1.896, 12.457], [4.995, 1.237, 6.689], [9.597, 8.398, 8.512], [3.162, 4.442, 8.753], [3.12, 7.67, 7.226], [1.366, 6.71, 5.48], [5.454, 6.21, 10.111], [8.75, 2.987, 19.812], [2.465, 9.938, 23.716], [2.466, 6.44, 23.721], [2.799, 10.065, 16.178], [4.801, 4.748, 19.637], [2.464, 2.937, 23.717], [5.872, 0.62, 13.729], [1.798, 8.479, 11.893], [4.785, 1.333, 19.634], [6.026, 4.747, 18.062], [2.593, 2.559, 16.473], [3.144, 8.719, 18.652], [8.73, 6.417, 19.966], [4.87, 4.69, 21.707], [0.714, 4.24, 17.873], [10.12, 4.696, 21.706], [3.616, 8.189, 23.292], [8.736, 9.917, 19.712], [6.082, 6.433, 20.114], [10.124, 8.188, 21.708], [3.241, 0.917, 18.429], [3.613, 1.188, 23.29], [7.391, 1.191, 21.904], [4.218, 1.154, 16.4], [1.03, 9.938, 22.187], [6.281, 6.44, 22.192], [4.718, 8.034, 19.526], [7.329, 3.022, 18.285], [10.117, 1.194, 21.704], [2.145, 4.69, 21.902], [10.156, 9.942, 23.655], [10.154, 2.942, 23.657], [8.463, 7.942, 17.908], [10.158, 6.44, 23.663], [0.721, 6.419, 19.904], [10.968, 8.479, 17.78], [1.754, 9.946, 18.022], [10.004, 4.715, 19.585], [7.395, 4.691, 21.901], [5.852, 7.826, 17.892], [0.793, 2.9, 20.092], [5.878, 10.589, 15.686], [4.866, 1.189, 21.707], [7.717, 6.439, 23.72], [4.907, 9.941, 23.665], [6.09, 2.912, 20.059], [9.742, 1.14, 19.578], [8.862, 1.19, 23.289], [5.643, 9.963, 19.893], [4.907, 6.437, 23.66], [8.866, 8.189, 23.291], [2.15, 8.189, 21.901], [3.613, 4.687, 23.291], [7.714, 2.942, 23.718], [7.397, 8.188, 21.903], [6.277, 2.941, 22.191], [7.716, 9.938, 23.718], [9.847, 8.196, 19.492], [0.827, 9.997, 19.978], [6.278, 9.939, 22.192], [3.569, 3.172, 19.486], [5.731, 1.555, 17.895], [1.028, 2.94, 22.188], [8.502, 1.399, 17.888], [8.864, 4.69, 23.29], [2.142, 1.189, 21.9], [1.944, 2.716, 18.379], [1.03, 6.441, 22.191], [8.622, 4.75, 17.987], [7.419, 6.38, 18.488], [4.872, 8.195, 21.71], [4.904, 2.939, 23.659], [7.54, 3.174, 16.16], [9.808, 2.902, 16.437], [1.928, 6.492, 17.292], [2.748, 5.787, 11.986], [8.203, 6.692, 12.093], [6.701, 8.454, 11.846], [3.66, 6.227, 19.187], [7.231, 9.944, 17.933], [6.836, 4.742, 12.515], [3.902, 1.119, 14.208], [0.584, 1.241, 17.949], [6.326, 5.075, 14.617], [2.887, 3.116, 14.429], [2.364, 7.295, 14.12], [5.337, 7.411, 15.332], [2.926, 9.629, 13.968]]}, "run_times": ["melt and quench of 2 cells with the learned potential PET-MAD, 64 runs (160 atoms): 3,443 to 6,582 s each on 4 vCPUs (AMD EPYC, Intel Xeon).", "r²SCAN relaxation, 127 runs (160 atoms): 231 to 2,718 s each on 16 vCPUs (AMD EPYC, Intel Xeon).", "HSE06 single point, 4 runs (160 atoms): 812 to 946 s each on 16 vCPUs (Intel Xeon)."]}